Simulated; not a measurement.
{"formula": "Sr5(PO4)3F", "space_group": "P6_3/m", "property": "surface energy and band edges", "of": {"face": "(1 0 -1 1)", "termination": "half a plane of O, with Sr at 0.37 Å, half a plane of O at 0.87 Å and O at 0.98 Å beneath it as cut"}, "method": {"name": "r²SCAN on a slab, with HSE06 for the band edges that are marked so", "program": "dft", "known_error": "In our tests on ten faces, ionisation energies were on average 0.4 eV off in HSE06 and 0.8 in r²SCAN, and up to 1.1 and 1.7 too low (MgO), and seven faces' affinities 0.3 and 0.4 eV off on average, and up to 0.9 and 1.2; the surface energy is untested."}, "notes": ["The band edges are the crystal's own, and leave out the face's states in the gap.", "The cut isn't flat, but goes round some atoms.", "The cut breaks 14.8 Sr–O (2.53 to 2.75 Å) and 1.8 Sr–F (2.41 Å) bonds per nm², for the two new faces together.", "The slab is bare and stoichiometric. A learned potential (PET-OMat) chose its cut and starting positions, from which r²SCAN relaxed it, with its middle held. A reconstruction may have been missed.", "The remaining notes are on the crystal's structure and ground state.", "The gap in r²SCAN is typically 20 to 30% too narrow, by our tests."], "caution": "Some of these results are doubtful; see the notes after them.", "structure": {"cell": {"a": 9.725, "c": 7.299}, "sites": [["Sr", "4f", "1/3", "2/3", -0.0003], ["Sr", "6h", 0.0143, 0.2545, 0.25], ["P", "6h", 0.4001, 0.3679, 0.25], ["O", "6h", 0.1494, 0.6688, 0.25], ["O", "6h", 0.5362, 0.1197, 0.25], ["O", "12i", 0.0845, 0.3448, 0.5789], ["F", "2a", 0, 0, 0.25]], "relaxed_in": "r²SCAN", "starting_structure": "a measured one from the Crystallography Open Database", "slab": {"atoms": 126, "thickness_A": 16.5, "surface_cell": {"a": 9.73, "b": 12.16, "gamma": 66.4}}}, "values": {"surface_energy_J_per_m2": 0.82, "ionisation_energy_eV": 5.92, "electron_affinity_eV": -0.14, "ionisation_energy_hse06_eV": 6.73, "electron_affinity_hse06_eV": -0.4, "gap_at_face_eV": 4.59, "filled_surface_states_above_valence_top_eV": 0.27, "empty_surface_states_below_conduction_bottom_eV": 1.2, "tensile_surface_stress_averaged_over_directions_N_per_m": 0.0, "outer_atoms_move_out_from_slab_middle_A": {"O": -0.06}}, "ground_state": {"method": "r²SCAN", "program": "dft", "energy_above_hull_meV_per_atom": 0, "magnetic_order": "none"}, "notes_on_the_results": {"notes": ["Relaxing forms new Sr–F bonds of 2.53 Å in place of severed ones.", "It moves F atoms by up to 1.3 Å, so the values are of a face that has rearranged, and may no longer end as it was cut.", "The lowest of the face's empty states lies only 1.06 eV under the vacuum level, and so may reach well outside the face.", "The gap is wider than any in our tests, so the band edges may be off by more than in those."]}, "run_times": {"this_property": ["The learned potential PET-OMat, first guess at the structure, which DFT may not use (42 atoms): 12 s on 4 vCPUs (AMD EPYC).", "The learned potential PET-OMat, screening and relaxations of candidate slabs, 4 runs: from 3.5 min (at most 128 atoms, 1 face) to 18 min (at most 200 atoms, 6 faces) on 16 vCPUs, summing to 35 min.", "r²SCAN relaxation in a fixed cell, 6 runs (cell with vacuum): from 26 s (84 atoms, 4 k-points, 8 steps) to 2.1 min (126 atoms, 6 k-points, 7 steps) on 16 vCPUs (AMD EPYC), summing to 6.8 min.", "r²SCAN single point, 12 runs: from 15 s (84 atoms, 4 k-points, cell with vacuum) to 6.8 min (126 atoms, 48 k-points, cell with vacuum) on 16 vCPUs (AMD EPYC), summing to 16 min.", "r²SCAN single point, 3 runs (42 atoms): from 20 s (3×3×3 k-mesh) to 43 s (30 k-points) on 4 vCPUs (AMD EPYC), summing to 90 s.", "r²SCAN single point with band energies, 3 runs (126 atoms, cell with vacuum): from 85 s (9 k-points, bands at 6 k-points) to 3.8 min (9 k-points, bands at 17 k-points) on 16 vCPUs (AMD EPYC), summing to 7.5 min.", "r²SCAN single point with band energies, 2 runs (42 atoms, bands at 1 k-point): 16 s (12 k-points) and 21 s (3×3×3 k-mesh) on 4 vCPUs (AMD EPYC).", "HSE06 single point with band energies (42 atoms, 12 k-points, bands at 1 k-point): 32 s on 16 vCPUs (AMD EPYC).", "HSE06 single point, 3 runs (84 atoms, cell with vacuum): from 84 s (2 k-points) to 1.7 min (4 k-points) on 16 vCPUs (AMD EPYC), summing to 4.7 min.", "Together these used 19 vCPU-hours.", "These runs were for 3 cuts of its faces together."]}}